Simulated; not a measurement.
{"formula": "BaCoF4", "space_group": "Cc", "property": "surface energy and band edges", "of": {"face": "(1 0 0)", "terminations": ["half a plane of BaCoF4, with BaCoF4 at 2.10 Å beneath it as cut", "half a plane of BaCoF4, with BaCoF4 at 2.10 Å beneath it as cut"]}, "method": {"name": "r²SCAN+U (U = 2.3 eV on Co) on a slab", "program": "dft"}, "notes": ["The cut leaves half of one plane on each side, and a face that ends in a whole plane can have very different values.", "The slab's two sides end in the same planes, but their atoms may lie differently, so its energy and stress are their means, and any pair of numbers has one for each.", "In the slab, the orbitals that have a U started from the crystal's own filling. The free atoms were slightly shaken. The outer ions' other fillings weren't searched, and one may lie lower.", "The slab is bare and stoichiometric. A learned potential (PET-OMat) chose its cut and starting positions, from which r²SCAN+U relaxed it, with its middle held.", "The remaining notes are on the crystal's structure and ground state.", "In our tests on five chlorides and bromides, the gap in r²SCAN with a U was up to 1.5 eV too narrow. We have tested no fluoride, whose gap may be several eV too narrow.", "r²SCAN+U can choose the wrong magnetic order, or give one to a crystal that really has none.", "With a U, an order of the d orbitals can distort a crystal far more than it really does."], "caution": "Some of these results are doubtful; see the notes after them.", "structure": {"cell": {"a": 4.2, "b": 14.545, "c": 5.871, "beta": 90.08}, "sites": [["Ba", "4a", 0, 0.1463, 0], ["Co", "4a", 0.0032, 0.412, 0.9578], ["F", "4a", 0.0001, 0.3335, 0.2349], ["F", "4a", 0.0028, 0.0781, 0.4493], ["F", "4a", 0.0071, 0.4714, 0.6397], ["F", "4a", 0.4976, 0.2004, 0.2588]], "relaxed_in": "r²SCAN+U (U = 2.3 eV on Co)", "starting_structure": "a measured one from the Crystallography Open Database", "slab": {"atoms": 120, "thickness_A": 10.5, "surface_cell": {"a": 5.87, "b": 29.09, "gamma": 90.0}}}, "values": {"mean_surface_energy_J_per_m2": null, "ionisation_energy_eV": null, "electron_affinity_eV": null}, "ground_state": {"method": "r²SCAN+U", "program": "dft", "energy_above_hull_meV_per_atom": 2, "magnetic_order": "antiferromagnetic"}, "notes_on_the_results": {"notes": ["The slab, or the cell that it's set against, may not have kept the crystal's state of spins and orbitals. So its figures are unreliable, and none is given as a value.", "The cut breaks 14.1 Ba–F (2.63 to 2.85 Å) and 4.7 Co–F (2.10 to 2.11 Å) bonds per nm², besides 2.3 Ba–F (3.28 Å) contacts, for the two new faces together.", "The remaining notes are on the crystal's structure and ground state.", "The crystal's structure is within 0.1 Å of space group Cmc2_1.", "The crystal's relaxation began in space group Cmc2_1 with 12 atoms in the primitive cell, and didn't keep that symmetry."], "on_the_method": {"known_error": "None applies, since it gives no value."}}, "run_times": {"this_property": ["The learned potential PET-OMat, first guess at the structure, which DFT may not use (24 atoms): 12 s on 4 vCPUs (AMD EPYC).", "The learned potential PET-OMat, screening and relaxations of candidate slabs, 5 runs: from 8 s (at most 96 atoms) to 9.8 min (at most 96 atoms, 12 faces) on 16 vCPUs (AMD EPYC), summing to 15 min.", "r²SCAN+U single point, 19 runs (spin-polarised): from 21 s (24 atoms, 48 k-points) to 40 min (192 atoms, 4 k-points, cell with vacuum) on 16 vCPUs, summing to 90 min.", "r²SCAN+U single point, 2 runs (spin-polarised, cell with vacuum): 24 min (192 atoms, 4 k-points) and 25 min (120 atoms, 42 k-points) on 32 vCPUs (AMD EPYC).", "r²SCAN+U relaxation in a fixed cell, 9 runs (spin-polarised): from 51 s (24 atoms, 36 k-points, 5 steps) to 30 min (120 atoms, 3 k-points, cell with vacuum, 9 steps) on 16 vCPUs (AMD EPYC), summing to 69 min.", "r²SCAN+U relaxation in a fixed cell (192 atoms, 3 k-points, spin-polarised, cell with vacuum, 6 steps): 9.2 min on 32 vCPUs (AMD EPYC).", "r²SCAN+U single point with band energies, 5 runs (spin-polarised): from 12 s (24 atoms, 24 k-points, bands at 1 k-point) to 22 min (192 atoms, 4 k-points, bands at 14 k-points, cell with vacuum) on 16 vCPUs (AMD EPYC), summing to 33 min.", "HSE06 single point with band energies (24 atoms, 18 k-points, bands at 3 k-points, spin-polarised): 98 s on 16 vCPUs (AMD EPYC).", "HSE06 single point, 2 runs (48 atoms, 6 k-points, spin-polarised, cell with vacuum): 2.4 to 2.5 h each on 16 vCPUs (AMD EPYC).", "HSE06 single point, out of memory (120 atoms, 3 k-points, spin-polarised, cell with vacuum): 28 s on 16 vCPUs (AMD EPYC).", "Together these used 165 vCPU-hours.", "These runs were for 5 cuts of its faces together."]}}